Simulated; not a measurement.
{"formula": "Ti2Nb4C3Sb3", "space_group": "C2/c", "property": "Mössbauer parameters", "of": {"nucleus": "121Sb"}, "method": {"name": "r²SCAN", "program": "dft", "known_error": "In our tests its isomer shifts missed 16 measured ones by 0.5 mm/s on average, and its quadrupole couplings missed 83 measured ones of various elements, three of them Sb's, by 10% in the median."}, "notes": ["The parameters are for atoms at rest. Velocities are for the γ ray of 37.13 keV. The coupling is eQVzz, for the ground level's tabulated quadrupole moment Q of −543 mb (Stone, IAEA, INDC(NDS)-0833, 2021). A site's number counts its element's sites in the structure's order.", "The isomer shift is against InSb, from the density at the nucleus by a straight line that is fitted to the measured shifts of 16 sites. In our tests that line put InSb itself at +0.47 mm/s, and not at zero. How well it ranks similar crystals hasn't been tested.", "Spin–orbit coupling is left out, which can move the gradients at and beside Sb. In our tests it moved some heavy elements' by next to nothing, and Bi's in Bi₂Se₃ by over half."], "structure": {"cell": {"a": 10.047, "b": 5.814, "c": 13.291, "beta": 104.57}, "sites": [["Ti", "8f", 0.0555, 0.0834, 0.9167], ["Nb", "8f", 0.111, 0.4169, 0.0828], ["Nb", "8f", 0.2223, 0.4165, 0.4173], ["C", "4c", 0.25, 0.25, 0], ["C", "8f", 0.0807, 0.242, 0.5], ["Sb", "4e", 0, 0.59, 0.25], ["Sb", "8f", 0.1634, 0.0807, 0.2496]], "relaxed_in": "r²SCAN", "starting_structure": "a calculated one from the Open Quantum Materials Database"}, "values": {"sites": {"Sb1": {"isomer_shift_mm_per_s": 0.46, "quadrupole_coupling_mm_per_s": 8.25, "Vzz_1e21_V_per_m2": -18.8, "asymmetry": 0.01, "Vzz_axis": "at 42° to its shortest bond (to Ti)"}, "Sb2": {"isomer_shift_mm_per_s": 0.5, "quadrupole_coupling_mm_per_s": 8.03, "Vzz_1e21_V_per_m2": -18.3, "asymmetry": 0.04, "Vzz_axis": "at 41° to its shortest bond (to Ti)"}}, "mean_isomer_shift_mm_per_s": 0.48}, "ground_state": {"method": "r²SCAN", "program": "dft", "energy_above_hull_meV_per_atom": 30, "magnetic_order": "none"}, "notes_on_the_results": {"notes": ["By Löwdin's projections, Sb1's valence shell holds 1.57 s and 3.55 p electrons, of which the p orbital along the axis of Vzz holds 1.31 electrons, and the two across it 1.12 each on average; Sb2's valence shell holds 1.56 s and 3.55 p electrons, of which the p orbital along the axis of Vzz holds 1.31 electrons, and the two across it 1.12 each on average. These counts move charge from anions to cations, so they compare only between sites with like neighbours, and to about 0.03 electron. In our tests an imbalance of under 0.2 electron followed the gradient poorly. In a few test crystals an s electron was worth about −19 mm/s of shift, and a p electron +1."]}, "run_times": {"this_property": ["r²SCAN single point with electric field gradients, 2 runs (24 atoms): 28 s (300 k-points) and 77 s (540 k-points) on 16 vCPUs (Intel Xeon).", "r²SCAN single point (24 atoms, 300 k-points): 74 s on 16 vCPUs (Intel Xeon).", "Together these used 48 vCPU-minutes."]}}